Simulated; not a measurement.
{"formula": "C16H12N2", "space_group": "P2_1/c", "property": "effective masses", "method": {"name": "r²SCAN+rVV10 without spin–orbit coupling or phonons, as the bare bands' conductivity masses, averaged over each edge's carriers at 300 K", "program": "The DFT code and BoltzTraP2 26.3.1"}, "notes": ["A carrier's mass is the harmonic mean over directions.", "The distance to the next band is the least at one k-point, among the states within 0.1 eV of the edge.", "Values are capped at 50 mₑ. A heavier mass is only rough, and the interpolation's noise can make it far too light.", "The remaining notes are on the crystal's structure and ground state.", "In a crystal of molecules, the gap in r²SCAN+rVV10 was typically 35 to 45% narrower than by G₀W₀ in our tests."], "structure": {"cell": {"a": 3.825, "b": 15.238, "c": 9.082, "beta": 100.8}, "sites": [["C", "4e", 0.0067, 0.0372, 0.2041], ["C", "4e", 0.0497, 0.6176, 0.7679], ["C", "4e", 0.0861, 0.0498, 0.8286], ["C", "4e", 0.243, 0.059, 0.3357], ["C", "4e", 0.2861, 0.5984, 0.9012], ["C", "4e", 0.351, 0.7418, 0.4765], ["C", "4e", 0.3809, 0.51, 0.9337], ["C", "4e", 0.4427, 0.664, 0.0086], ["H", "4e", 0.0283, 0.1849, 0.76], ["H", "4e", 0.0631, 0.7321, 0.4569], ["H", "4e", 0.1039, 0.5894, 0.3714], ["H", "4e", 0.2713, 0.0647, 0.9313], ["H", "4e", 0.4407, 0.7199, 0.3747], ["H", "4e", 0.4728, 0.7015, 0.571], ["N", "4e", 0.3354, 0.1453, 0.3672]], "relaxed_in": "r²SCAN+rVV10", "starting_structure": "a measured one from the Crystallography Open Database"}, "values": {"electron_mass_mₑ": 3.4, "electron_masses_by_direction_mₑ": {"along a": 1.9, "along b": 3.8, "normal to the ab plane": 10}, "electron_density_of_states_mass_mₑ": 4.3, "effective_density_of_conduction_states_at_300_K_per_cm3": 2.3e+20, "conduction_bottom_at": "Γ", "distance_to_the_next_conduction_band_eV": 0.0, "hole_mass_mₑ": 8.3, "hole_masses_by_direction_mₑ": {"along a": 2.9, "normal to the ab plane": "over 50", "along b": "over 50"}, "hole_density_of_states_mass_mₑ": 11, "effective_density_of_valence_states_at_300_K_per_cm3": 8.7e+20, "valence_top_at": "Γ", "distance_to_the_next_valence_band_eV": 0.0}, "ground_state": {"method": "r²SCAN+rVV10", "program": "dft", "energy_above_hull_meV_per_atom": 139, "magnetic_order": "none"}, "notes_on_the_results": {"notes": ["Holes, whose edge lies at Γ: 2.85 mₑ along a, 140 normal to the ab plane and 240 along b, with a harmonic mean of 8.28. Their density-of-states mass, with all bands and valleys, is 10.6 mₑ. At the edge's own wavevector, the next band lies 0.01 eV lower. Among the states within 0.1 eV of the edge, that vertical distance falls to zero.", "The remaining notes are on the crystal's structure and ground state.", "Its volume ends 7% smaller than in the measured structure from which it began. The calculation leaves out thermal and zero-point expansion."], "on_the_method": {"known_error": "We have no test on crystals of molecules or on bands as narrow as its electrons' and holes', whose masses depend strongly on the functional, and whose real carriers often hop as small polarons."}}, "run_times": {"this_property": ["r²SCAN+rVV10 single point with band energies, 6 runs (60 atoms, 20 k-points): from 6 s (bands at 2 k-points) to 51 s (bands at 320 k-points) on 16 vCPUs, summing to 2.7 min.", "BoltzTraP2, band interpolation and Boltzmann transport (60 atoms, 6 bands, 245 irreducible k-points): 5 s on 4 vCPUs (AMD EPYC).", "Together these used 44 vCPU-minutes."]}}